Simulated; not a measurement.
{"formula": "Ac6MoO12", "space_group": "R-3", "property": "spin–orbit splittings at the band edges", "method": {"name": "r²SCAN with spin–orbit coupling", "program": "dft", "known_error": "In our tests on 11 semiconductors with no atom heavier than tellurium, r²SCAN's split-off energies were typically 5% under the measured ones (in Carrier and Wei, arXiv:cond-mat/0403409), while its gaps are usually too narrow, and its spin splittings have had only one test against measurement (Sakano et al., arXiv:1205.3005)."}, "notes": ["The bands, and so the gap, were made self-consistent with spin–orbit coupling, with no atom moved.", "The crystal has an inversion, which with time reversal keeps every level twofold, so no band's spins are split.", "Coordinates of k are in the reciprocal axes of the conventional cell.", "The remaining notes are on the crystal's structure and ground state.", "The gap in r²SCAN is typically 20 to 30% too narrow, by our tests."], "structure": {"cell": {"a": 10.632, "c": 10.245}, "sites": [["Ac", "18f", 0.0498, 0.2562, 0.651], ["Mo", "3a", 0, 0, 0], ["O", "18f", 0.0391, 0.1703, 0.8964], ["O", "18f", 0.0404, 0.2288, 0.4061]], "relaxed_in": "r²SCAN", "starting_structure": "a calculated one from the Alexandria database"}, "values": {"r²SCAN_gap_without_the_coupling_eV": 2.65, "r²SCAN_gap_with_the_coupling_eV": 2.56, "valence_top_at": "near k = (0.34, 0.18, 0.01)", "conduction_bottom_at": "zone-boundary point k = (0.5, 0.5, 0)", "valence_spin_splitting_meV": 0, "valence_spin_splitting_coefficient_α_eV_Å": 0, "conduction_spin_splitting_meV": 0, "conduction_spin_splitting_coefficient_α_eV_Å": 0}, "ground_state": {"method": "r²SCAN", "program": "dft", "energy_above_hull_meV_per_atom": 31, "magnetic_order": "none"}, "notes_on_the_results": {"notes": ["Without the coupling, the conduction edge at the zone-boundary point k = (0.5, 0.5, 0) has three levels within 255 meV. With it, the second pair of levels there lies 157 meV higher than the first, and the third 283 meV higher. The closest fit to one threefold level has a split-off energy of 103 meV. That doesn't count as a value, since they may be unrelated f levels of Ac.", "Without the coupling, the valence edge isn't a threefold level that lies clear of the other bands, so it gets no split-off energy."]}, "run_times": {"this_property": ["r²SCAN+SOC single point with band energies (19 atoms, 54 k-points, with a search for the band edges over many further k-points): 20 min on 16 vCPUs (Intel Xeon)."]}}